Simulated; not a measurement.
{"formula": "RbPaCl6", "space_group": "R-3m", "property": "refractive index and optical absorption", "method": {"name": "r²SCAN+rVV10 by independent particles, moved to HSE06's gap, without excitons, local fields, phonons or spin–orbit coupling", "program": "dft", "known_error": "In our tests on 54 crystals with direct gaps over 1.2 eV, it missed the refractive index measured below the gap by 3% on average, while Abbe numbers were about a quarter too high, and absorption near the edge was often only half the measured."}, "notes": ["If p, d or f levels of Pa form a band edge, spin–orbit coupling mixes them, which can brighten a weak or forbidden transition, though not one that parity forbids. r²SCAN+rVV10 misplaces the f levels of Pa, so the transitions from or to them are unreliable.", "The onsets share the error of HSE06's gap. In our three tests on gaps that end in an empty f level, HSE06 without spin–orbit coupling lay 0 to 1.1 eV above the measured optical gap.", "The remaining notes are on the crystal's structure and ground state.", "Few compounds of Pa have been made, so a missing competing phase is likelier than usual.", "Where empty 5f levels set the gap, that in r²SCAN+rVV10 can be far narrower than a hybrid functional's, and we haven't tested it against measurement.", "With spin–orbit coupling a gap in r²SCAN+rVV10 is usually too narrow, so it needn't be nearer the real one than the gap without."], "caution": "Some of these results are doubtful; see the notes after them.", "values": {"refractive_index_at_long_wavelengths": 1.77, "electronic_permittivity": 3.15, "refractive_index_at_589_nm": 1.82, "refractive_index_at_589_nm_by_polarisation": {"across c": 1.81, "along c": 1.83}, "birefringence_at_long_wavelengths": 0.018, "birefringence_at_589_nm": 0.019, "abbe_number": 25, "onset_of_direct_absorption_at_1_per_μm_eV": 4.23, "onset_above_band_gap_eV": 0.29, "onset_of_direct_absorption_at_10_per_μm_eV": 4.72, "direct_absorption_at_589_nm_per_μm": 0, "efficiency_of_an_ideal_solar_cell_0.5_μm_thick_by_direct_absorption_percent": 0.0}, "structure": {"cell": {"a": 9.724, "c": 9.093}, "sites": [["Rb", "3a", 0, 0, 0], ["Pa", "3b", 0, 0, 0.5], ["Cl", "18h", 0.1221, 0.8779, 0.6655]], "relaxed_in": "r²SCAN+rVV10", "starting_structure": "a calculated one from the Alexandria database"}, "ground_state": {"method": "r²SCAN+rVV10", "program": "dft", "energy_above_hull_meV_per_atom": 14, "magnetic_order": "none"}, "notes_on_the_results": {"notes": ["Every transition is moved up by 1.33 eV, which makes the least direct gap 3.97 eV, as in HSE06. The band gap in HSE06 is 3.93 eV, and without phonons nothing is absorbed between the two.", "The transition across r²SCAN+rVV10's least direct gap, at Γ, is forbidden or nearly so: its Kane energy 2|p|²/m is under 0.01 eV. No transition at that point up to 3.0 eV higher has a mean Kane energy of 1 eV.", "The polarisations' onsets lie close together: their spread, from where one reaches 1 per μm to where all do, is 0.05 eV.", "Up to 11 eV, the mean ε₂, smoothed by 0.1 eV, has peaks of 3.0 at 4.9 eV, 2.3 at 5.3 eV and 3.7 at 8.3 eV.", "Spin–orbit coupling, which is left out, narrows the least direct gap by 0.21 eV, and may move the onsets by as much.", "The remaining notes are on the crystal's structure and ground state.", "The crystal's relaxation began in space group C2/m with 8 atoms in the primitive cell, and ended within 0.03 Å of the higher symmetry of space group R-3m.", "The crystal's strongest bonds, judged by their lengths, formed layers before its relaxation, and now form a three-dimensional network.", "The crystal lies 14 meV per atom above another structure of this formula, one from our own calculations in space group R-3."]}, "run_times": {"this_property": ["HSE06 single point with band energies (8 atoms, 48 k-points, bands at 3 k-points): 62 s on 16 vCPUs (AMD EPYC).", "r²SCAN+rVV10 single point with independent-particle optics (8 atoms, 75 k-points, 88 bands, k·p interpolation between the k-points): 38 s on 4 vCPUs (AMD EPYC).", "r²SCAN+rVV10 single point with independent-particle optics (8 atoms, 75 k-points, 1 k-point for the optics, 31 empty bands): 24 s on 4 vCPUs (AMD EPYC).", "Together these used 21 vCPU-minutes."]}}